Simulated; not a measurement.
{"formula": "Sr4PtZn3", "space_group": "Pmm2", "property": "Bader charges", "method": {"name": "r²SCAN, with Bader's analysis of the density", "program": "our DFT code", "known_error": "In our tests on over 100 crystals, our DFT code's and VASP's mean charges of an element differed by 0.01 e in the median, and by about 0.3 e at most, in perchlorates, where our DFT code's match a calculation with all the electrons."}, "notes": ["Sites are numbered by element in the order of the structure's list, and are given only where an element's atoms differ by 0.05 e or more.", "A Bader charge is not an oxidation state: in a salt it's usually smaller, and in an alloy it also counts how the atoms share the space.", "Our own script averages the atoms' charges, and gives any maximum of the density on a bond between two like atoms of a non-metal or metalloid to those atoms.", "Electrons between the atoms, as in an electride, count as an atom's unless the density has a maximum there.", "The values leave out spin–orbit coupling."], "values": {"mean_charges_e": {"Sr": 1.25, "Pt": -1.86, "Zn": -1.04}, "charges_of_unlike_sites_e": {"Zn1": -0.73, "Zn2": -1.2, "Zn3": -1.2}, "mean_basin_volumes_Å3": {"Sr": 23.6, "Pt": 39.7, "Zn": 35.0}}, "structure": {"cell": {"a": 4.541, "b": 4.494, "c": 11.712}, "sites": [["Sr", "1a", 0, 0, 0], ["Sr", "1b", 0, 0.5, 0.2994], ["Sr", "1c", 0.5, 0, 0.5258], ["Sr", "1d", 0.5, 0.5, 0.7964], ["Pt", "1a", 0, 0, 0.7134], ["Zn", "1b", 0, 0.5, 0.6057], ["Zn", "1c", 0.5, 0, 0.2103], ["Zn", "1d", 0.5, 0.5, 0.096]], "relaxed_in": "r²SCAN", "starting_structure": "a calculated one from the Alexandria database"}, "ground_state": {"method": "r²SCAN", "program": "our DFT code", "energy_above_hull_meV_per_atom": 1, "magnetic_order": "none"}, "run_times": {"this_property": ["Our DFT code, r²SCAN single point with Bader charges (8 atoms, 384 k-points): 67 s on 4 vCPUs (AMD EPYC)."]}}